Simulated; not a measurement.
{"formula": "Pd3PtSb", "space_group": "C2/m", "property": "electric field gradients and quadrupole couplings", "method": {"name": "r²SCAN", "program": "our DFT code", "known_error": "These runs use's own PAW data, which differ from the ground state's."}, "notes": ["The gradients are for atoms at rest. Vzz is the tensor's principal value of largest size. A coupling is the size of eQVzz/h, for the isotope's tabulated quadrupole moment Q (Stone, IAEA, INDC(NDS)-0833, 2021). A site's number counts its element's sites in the structure's order.", "Spin–orbit coupling is left out, which can move the gradients at and beside Pt and Sb. In our tests it moved some heavy elements' by next to nothing, and Bi's in Bi₂Se₃ by over half.", "We haven't compared a gradient at Pt with measurement, so the known error doesn't cover it."], "caution": "Some of these results are doubtful; see the notes after them.", "structure": {"cell": {"a": 9.288, "b": 4.155, "c": 8.676, "beta": 101.38}, "sites": [["Pd", "4i", 0.1462, 0, 0.0246], ["Pd", "4i", 0.2856, 0, 0.7545], ["Pd", "4i", 0.3428, 0, 0.4525], ["Pt", "4i", 0.0339, 0, 0.3509], ["Sb", "4i", 0.4229, 0, 0.1791]], "relaxed_in": "r²SCAN", "starting_structure": "a calculated one from the Alexandria database"}, "values": {"sites": {"Pd1": {"Vzz_1e21_V_per_m2": -4.9, "asymmetry": 0.77, "isotope": "105Pd", "quadrupole_coupling_size_MHz": 78.2, "highest_NQR_line_MHz": 21.5}, "Pd2": {"Vzz_1e21_V_per_m2": 3.13, "asymmetry": 0.88, "isotope": "105Pd", "quadrupole_coupling_size_MHz": 49.9, "highest_NQR_line_MHz": 13.5}, "Pd3": {"Vzz_1e21_V_per_m2": 3.98, "asymmetry": 0.19, "isotope": "105Pd", "quadrupole_coupling_size_MHz": 63.5, "highest_NQR_line_MHz": 18.9}, "Pt": {"Vzz_1e21_V_per_m2": -9.55, "asymmetry": 0.52, "Vzz_axis": "at 82° to its shortest bond (to Sb)"}, "Sb": {"Vzz_1e21_V_per_m2": 8.2, "asymmetry": 0.63, "isotope": "121Sb", "quadrupole_coupling_size_MHz": 108, "highest_NQR_line_MHz": 30.3}}}, "ground_state": {"method": "r²SCAN", "program": "our DFT code", "energy_above_hull_meV_per_atom": 56, "magnetic_order": "none"}, "notes_on_the_results": {"notes": ["By Löwdin's projections in our DFT code, Pt's d orbitals hold 9.10 electrons, and dxy + dx²−y² − (dxz + dyz)/2 − dz² is −0.12, with z along the axis of Vzz. These counts move charge from anions to cations, so they compare only between sites with like neighbours, and to about 0.03 electron. A positive imbalance makes Vzz more positive, but uneven p orbitals, which aren't counted, often outweigh it.", "The gradient at Pd1, Pd2, Pd3 and Pt is what is left of large parts that cancel. In our repeats of gradients over 0.3 × 10²¹ V/m² that passed our other checks, our DFT code's and VASP's sizes differed by over a quarter at 3 of 36 sites of Pd.", "At Pd1, Pd2, Pd3 and Sb, a coarser mesh of k-points may change the gradient by up to a quarter, or by 0.04 × 10²¹ V/m² where it is small.", "Where the asymmetry is near 1, Vzz's sign and axis say little."]}, "run_times": {"this_property": ["Our DFT code, r²SCAN single point with electric field gradients (10 atoms, 2,400 k-points): 48 s on 16 vCPUs (Intel Xeon).", "Our DFT code, r²SCAN single point with electric field gradients on a coarser k-mesh as a check (10 atoms, 1,296 k-points): 53 s on 16 vCPUs (Intel Xeon).", "Our DFT code, r²SCAN single point (10 atoms, 576 k-points): 11 s on 16 vCPUs (AMD EPYC).", "Together these used 30 vCPU-minutes."]}}